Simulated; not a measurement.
{"formula": "Sr4FeRuO8", "space_group": "Cmmm", "property": "band gap and magnetic moments under pressure", "method": {"name": "r²SCAN+U (U = 2.5 eV on Fe), from cells of slightly less and more volume with the shape and atoms relaxed, at 0 K", "program": "dft", "known_error": "In our tests of r²SCAN on nine mostly stiff crystals without moments, the gap's dE/d ln V was on average 1.0 eV from the measured one and its dE/dP 7 meV per GPa, though a soft crystal's error per GPa can be many times that, and those tests say nothing of a magnet's slopes."}, "notes": ["The remaining notes are on the crystal's structure and ground state.", "r²SCAN+U can choose the wrong magnetic order, or give one to a crystal that really has none."], "caution": "The crystal's structure or ground state is in some doubt; see the notes after the results.", "values": {"gap_slope_with_pressure_meV_per_GPa": -14.2, "gap_slope_with_log_volume_eV": 1.86, "least_direct_gap_slope_with_log_volume_eV": 1.78, "log_moment_slope_with_log_volume": 0.13, "hydrostatic_bulk_modulus_GPa": 131}, "structure": {"cell": {"a": 5.532, "b": 12.564, "c": 5.535}, "sites": [["Sr", "4i", 0, 0.3545, 0], ["Sr", "4j", 0, 0.1439, 0.5], ["Fe", "2a", 0, 0, 0], ["Ru", "2c", 0.5, 0, 0.5], ["O", "4i", 0, 0.161, 0], ["O", "4j", 0, 0.3412, 0.5], ["O", "8o", 0.2532, 0, 0.2551]], "relaxed_in": "r²SCAN+U (U = 2.5 eV on Fe)", "starting_structure": "a calculated one from the Materials Project"}, "ground_state": {"method": "r²SCAN+U", "program": "dft", "energy_above_hull_meV_per_atom": 0, "band_gap_eV": 1.14, "magnetic_order": "antiferromagnetic"}, "notes_on_the_results": {"notes": ["With 2% less and more volume (steps of 0.02 in ln V), and the shape and atoms relaxed, in the same magnetic order, the pressure changes by +2.75 and −2.49 GPa, which is a bulk modulus of 131 GPa. Each 1% of volume changes a by 0.35%, b by 0.30% and c by 0.35%.", "The r²SCAN+U gap changes by −38 meV when squeezed and by +36 meV when stretched, so dE/d ln V is 1.86 eV and dE/dP is −14.2 meV per GPa.", "The least direct gap changes by −37 meV when squeezed and by +35 meV when stretched, so its dE/d ln V is 1.78 eV and its dE/dP is −13.6 meV per GPa.", "The integral of the spin density's size, which is 0.54 μB per atom, changes by −0.27% when squeezed and by +0.26% when stretched, so d ln m/d ln V is 0.13.", "The remaining notes are on the crystal's structure and ground state.", "In its magnetic order, a distortion shifts atoms by up to 0.02 Å, which is averaged out in the structure that is given.", "The crystal has moments on Ru, which has no U, and in our tests on such compounds the gap in r²SCAN+U was typically a third of HSE06's.", "The ground state leaves out spin–orbit coupling, which is strong on Ru, and can change or remove the moments, and with them the order and any gap."]}, "run_times": {"this_property": ["r²SCAN+U relaxation in a fixed cell, 7 runs (28 atoms, 120 k-points, spin-polarised): from 91 s (2 steps) to 2.6 min (6 steps) on 16 vCPUs (AMD EPYC), summing to 15 min.", "r²SCAN+U single point with band energies, 3 runs (28 atoms, 120 k-points, bands at 55 k-points, spin-polarised): 55 to 94 s each on 16 vCPUs (AMD EPYC), summing to 3.7 min.", "Together these used 5.0 vCPU-hours."]}}